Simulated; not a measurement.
{"formula": "Ba6PdIn", "space_group": "C2/m", "property": "plasma frequency and Fermi velocity", "method": {"name": "r²SCAN+rVV10", "program": "The DFT code and BoltzTraP2 26.3.1", "known_error": "In our tests on 28 metals, its plasma frequencies missed the measured ones by 13% in the median and were mostly too high, most of all in the magnets Fe and FeSn, at 1.7 and 2.6 times the measured."}, "notes": ["BoltzTraP2 interpolated the bands from 1106 irreducible k-points. The sums over the Fermi surface are at 300 K, without spin–orbit coupling. The plasma frequency is Drude's, unscreened. All electrons are taken to have one mean free path λ, which isn't calculated. Correlations that make electrons heavier are left out.", "These are the figures of the magnetic order that is given, and can change much with that order.", "The remaining notes are on the crystal's structure and ground state.", "r²SCAN+rVV10 can give a metal moments that are too large, or that the real one lacks, and can choose the wrong order."], "values": {"plasma_frequency_eV": 1.59, "rms_fermi_velocity_1e5_m_per_s": 2.54, "resistivity_times_mean_free_path_1e-16_ohm_m2": 53.8, "lowest_plasma_frequency_eV": 1.4, "highest_plasma_frequency_eV": 1.8, "resistivity_times_mean_free_path_along_best_axis_1e-16_ohm_m2": 43.2, "resistivity_times_mean_free_path_along_worst_axis_1e-16_ohm_m2": 67.2, "spin_polarisation_of_current_percent": -26}, "structure": {"cell": {"a": 8.519, "b": 13.262, "c": 7.91, "beta": 106.76}, "sites": [["Ba", "4i", 0.2673, 0, 0.7958], ["Ba", "8j", 0.1919, 0.166, 0.2578], ["Pd", "2a", 0, 0, 0], ["In", "2d", 0, 0.5, 0.5]], "relaxed_in": "r²SCAN+rVV10", "starting_structure": "a calculated one from the Alexandria database"}, "ground_state": {"method": "r²SCAN+rVV10", "program": "dft", "energy_above_hull_meV_per_atom": 108, "magnetic_order": "ferromagnetic", "kind_of_order_is_decided_in_this_method": false}, "notes_on_the_results": {"notes": ["The plasma frequency is 1.80 eV at 6° from c, 1.53 along b and 1.40 at 6° from the normal to the bc plane, with a root mean square of 1.59.", "The resistivity times λ is 43.2 × 10⁻¹⁶ Ω m² at 3° from c, 56.3 along b and 67.2 at 3° from the normal to the bc plane, with a harmonic mean of 53.8.", "The mean plasma frequency is 0.96 eV for the majority spin and 1.26 eV for the minority spin, which add in squares. In these sums the two spins have 0.29 and 0.51 states per eV and atom, with root-mean-square velocities of 2.55 and 2.53 × 10⁵ m/s. With one relaxation time, the current's spin polarisation is 26%, in favour of the minority spin."]}, "run_times": {"this_property": ["r²SCAN+rVV10 single point with band energies, 7 runs (8 atoms, 240 k-points, spin-polarised): from 55 s (bands at 55 k-points) to 4.1 min (bands at 320 k-points) on 16 vCPUs (Intel Xeon), summing to 17 min.", "BoltzTraP2, band interpolation and Boltzmann transport, 4 runs (8 atoms, 11 bands): from 3 s (55 irreducible k-points) to 9 s (1,106 irreducible k-points) on 4 vCPUs (AMD EPYC), summing to 18 s.", "Together these used 4.6 vCPU-hours."]}}